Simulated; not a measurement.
{"formula": "CsK2V3F12", "space_group": "P-1", "property": "magnetic ground state among collinear orders", "method": {"name": "r²SCAN+U (U = 1 eV on V)", "program": "dft", "known_error": "On oxides and halides with a U in our tests, it told rightly whether a magnet has a net moment or is an antiferromagnet in 158 of 184, missed measured ordered moments by 0.3 μB on average, and gave an order to 10 of 11 that really have none. Its competing phases and elements may have used any of our builds. Put on one zero, their energies agreed within 0.13 meV per atom in nine of ten, but about one magnetic run in fifty ended in another state."}, "notes": ["The moments are spins alone, and a site's is that within a sphere whose radius is about 0.4 of its atom's shortest bond.", "A label such as V2 counts that element's sites, in the structure's order.", "The crystal's structure is within 0.1 Å of space group C2/m.", "In our tests on five chlorides and bromides, the gap in r²SCAN with a U was up to 1.5 eV too narrow. We have tested no fluoride, whose gap may be several eV too narrow.", "With a U, an order of the d orbitals can distort a crystal far more than it really does."], "caution": "Some of these results are doubtful; see the notes after them.", "values": {"magnetic_order": "ferromagnetic", "kind_of_order_is_decided_in_this_method": false, "net_moment_μB_per_formula_unit": 6.0, "magnetisation_T": 0.23, "site_moments_μB": {"V2": 1.52, "V3": 1.53, "V1": 1.49}, "list_of_orders_from_another_structure_or_filling": [{"order": "spins opposed in 2/3 of the V–V pairs at 3.74 Å, 2/3 at 6.49 Å and 1/3 at 6.79 Å", "energy_meV_per_magnetic_atom": -0.2}, {"order": "spins opposed in 2/3 of the V–V pairs at 3.74 Å, 2/3 at 6.49 Å and 2/3 at 6.79 Å", "energy_meV_per_magnetic_atom": -0.2}, {"order": "spins opposed in 2/3 of the V–V pairs at 3.74 Å, 1/3 at 6.49 Å and 1/3 at 6.79 Å", "energy_meV_per_magnetic_atom": -0.1}, {"order": "spins opposed in 2/3 of the V–V pairs at 3.74 Å, 1/3 at 6.49 Å and 2/3 at 6.79 Å", "energy_meV_per_magnetic_atom": -0.1}, {"order": "parallel spins", "energy_meV_per_magnetic_atom": 0}]}, "structure": {"cell": {"a": 7.308, "b": 7.479, "c": 7.485, "alpha": 60.04, "beta": 65.3, "gamma": 65.28}, "sites": [["Cs", "1a", 0, 0, 0], ["K", "2i", 0.0892, 0.676, 0.6734], ["V", "1d", 0.5, 0, 0], ["V", "1e", 0.5, 0.5, 0], ["V", "1f", 0.5, 0, 0.5], ["F", "2i", 0.2128, 0.028, 0.5557], ["F", "2i", 0.2138, 0.5556, 0.0266], ["F", "2i", 0.2261, 0.122, 0.1252], ["F", "2i", 0.427, 0.1014, 0.7349], ["F", "2i", 0.4277, 0.7246, 0.0994], ["F", "2i", 0.4648, 0.297, 0.3071]], "relaxed_in": "r²SCAN+U (U = 1 eV on V)", "starting_structure": "a calculated one from the Alexandria database"}, "ground_state": {"method": "r²SCAN+U", "program": "dft", "energy_above_hull_meV_per_atom": 45}, "notes_on_the_results": {"notes": ["By their coarse meshes of k-points, the list's energies can be several meV off.", "The runs in the list of orders had another structure, spin state or filling of the orbitals than the ground state, so their energies don't measure the coupling of its spins.", "The lowest orders that were compared lie within 1 meV per magnetic atom of each other, so in this method the crystal would order only below about 10 K, if at all, unless other pairs of spins couple more strongly.", "The crystal's relaxation moved far from the starting structure.", "The crystal's relaxation began in space group R-3m with 18 atoms in the primitive cell, and didn't keep that symmetry.", "The magnetic order is undecided, since an order that lay near or below parallel spins in rougher runs has no final run on this structure. The values are for the lowest that has one. The pairs that F bridges at over 140° are V–F–V at 3.74 Å (145°).", "This is the lowest state found from 13 collinear starts. The list's distances and energies, per V, are from rougher runs with fewer k-points, on one structure from earlier in the search, far from the final one. With the two compared states relaxed and with the full k-points, the best other state (spins opposed in 2/3 of the pairs at 3.74 Å, 2/3 at 6.49 Å and 2/3 at 6.79 Å) lies 0.9 meV per V higher. The list leaves out further states, from 0.0 up.", "Parallel spins gain 22 meV per V by a distortion that changes the crystal's symmetry, to which an opposed order led.", "Another order, which lay 0.2 meV per V below parallel spins in the rougher runs, has no final run on this state's structure. So their lead may be smaller.", "The electrons with a U may settle in several states, and this is the lowest that a search found in this cell. The orbitals with a U have less symmetry than the starting structure, and the atoms were free to follow."]}}